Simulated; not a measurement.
{"formula": "Cs3AcTa2O8", "space_group": "P-3m1", "property": "effective masses", "method": {"name": "r²SCAN without spin–orbit coupling or phonons, as the bare bands' conductivity masses, averaged over each edge's carriers at 300 K", "program": "The DFT code and BoltzTraP2 26.3.1"}, "notes": ["A carrier's mass is the harmonic mean over directions.", "The distance to the next band is the least at one k-point, among the states within 0.1 eV of the edge.", "The remaining notes are on the crystal's structure and ground state.", "In a wide-gap oxide of Ti, V, Nb, Ta, Mo or W, the gap in r²SCAN is typically 0 to 15% below the measured edge of absorption, by our tests."], "caution": "Some of these results are doubtful; see the notes after them.", "structure": {"cell": {"a": 6.542, "c": 8.451}, "sites": [["Cs", "1a", 0, 0, 0], ["Cs", "2d", "1/3", "2/3", 0.2954], ["Ac", "1b", 0, 0, 0.5], ["Ta", "2d", "1/3", "2/3", 0.7508], ["O", "2d", "1/3", "2/3", 0.9642], ["O", "6i", 0.1777, 0.8223, 0.676]], "relaxed_in": "r²SCAN", "starting_structure": "a calculated one from the Alexandria database"}, "values": {"electron_mass_mₑ": 0.46, "electron_masses_by_direction_mₑ": {"in the ab plane": 0.44, "along c": 0.51}, "electron_density_of_states_mass_mₑ": 0.45, "effective_density_of_conduction_states_at_300_K_per_cm3": 7.6e+18, "conduction_bottom_at": "Γ", "distance_to_the_next_conduction_band_eV": 0.36, "hole_mass_mₑ": 8.3, "hole_masses_by_direction_mₑ": {"in the ab plane": 14, "along c": 4.7}, "hole_density_of_states_mass_mₑ": 15, "effective_density_of_valence_states_at_300_K_per_cm3": 1.4e+21, "valence_top_at": "M", "distance_to_the_next_valence_band_eV": 0.0}, "ground_state": {"method": "r²SCAN", "program": "dft", "energy_above_hull_meV_per_atom": 25, "magnetic_order": "none"}, "notes_on_the_results": {"on_the_method": {"known_error": "We have no test on bands as narrow as its holes', whose masses depend strongly on the functional, and whose real carriers often hop as small polarons, while in our tests the electrons' masses of 12 semiconductors were 8% off HSE06's."}}, "run_times": {"this_property": ["r²SCAN single point with band energies (14 atoms, 36 k-points, bands at 31 k-points): 14 s on 4 vCPUs (AMD EPYC).", "r²SCAN single point with band energies, 4 runs (14 atoms, 36 k-points): from 6 s (bands at 70 k-points) to 59 s (bands at 320 k-points) on 16 vCPUs, summing to 94 s.", "BoltzTraP2, band interpolation and Boltzmann transport (14 atoms, 10 bands, 260 irreducible k-points): 5 s on 4 vCPUs (AMD EPYC).", "Together these used 26 vCPU-minutes."]}}